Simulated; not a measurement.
{"pair": "Ni–Sr", "atomic_numbers": [28, 38], "series": ["Short-range repulsion between Ni and another atom", "Short-range repulsion between Sr and another atom"], "about": "The energy of two neutral atoms as they're pushed together, over that of the separate atoms in the same method. It sets how an ion scatters and slows in plasma etching, sputtering and implantation. Each value is that of the lowest electronic state found with the nuclei at rest. A real collision can be too fast to stay in that state, and can eject electrons, and in a solid the neighbours change the last few eV.", "method": "All-electron calculations in PySCF, spin-unrestricted, with scalar relativity (spin-free X2C), Gaussian nuclei, density fitting and no spin–orbit coupling. The basis is Dyall's uncontracted all-electron triple-zeta one, to which we added even-tempered diffuse functions, and d and f functions in its gaps. It has no counterpoise correction. Of the functionals, r²SCAN is the main one, and only ωB97M-V has a term for dispersion.", "search": "At each distance r²SCAN searched the spins and the numbers of filled σ, π, δ and φ orbitals, in the like double-zeta basis, with real orbitals and the symmetry C2v. It moved one electron at a time, tried the neighbouring distances' configurations and orbitals, and tried opposite spins on the two atoms. The other methods ranked up to twelve of its configurations within 2 eV of its lowest, in that basis. Its own lowest few and each of theirs were then run in the triple-zeta basis, where each method gives its lowest. They all start from r²SCAN's orbitals, so they can miss a state that it puts higher or lacks, as where Hartree–Fock would part the two spins further, or slide into another of the same symmetry. No solution's stability was tested, so one may be a saddle point, and too high. For each free atom, up to eight within 2 eV were run in every method. A d-block atom was also run from every high-spin filling of its s and d orbitals, and of their hybrids. Under about 100 eV, Hartree–Fock then made a like search of its own for the pair, and gives the lower of its two results. MP2 and CCSD(T) weren't run on that search's states.", "correlated_methods": "CCSD(T) is unrestricted MP2 in the triple-zeta basis, plus the difference between CCSD(T) and MP2 in the double-zeta one, without its highest empty orbitals. For the pair it's the lowest over the configurations that are lowest in r²SCAN, ωB97M-V or MP2. A run with an amplitude over 0.6 has broken down, and isn't counted, for the pair or for an atom. CCSD(T) also needs the same Hartree–Fock determinant in both bases. So under 100 eV it isn't given where a jump in the difference between their MP2 correlation energies suggests otherwise, as at about 0.2% of points. MP2 and CCSD(T) correlate the outer 26 of the 66 electrons, and are given only at distances where a gap still lies between those and the rest. In MP2 tests of four heavy pairs that freeze shallow shells, that raised the repulsion by up to 4% at 20 to 110 eV, and by up to 16% at a few eV.", "formulas": "ZBL, Kr–C and Molière aren't calculations of this pair. They're the general screened Coulomb formulas that simulators of sputtering and implantation use, with the last two on Firsov's screening length, as in SDTrimSP's manual (Mutzke et al., report IPP 2019-02).", "numerical_checks": "A sample of 89 pairs was searched again, about twice as widely. Atoms with open d shells are the hardest to search, and there is one such atom in 39 of those pairs, and two in 14. Of the sample's 1845 distances, the second search was over 0.05 eV lower at 5 (at worst by 0.08 eV, for Mg–La at 2.2 Å, or 4% of its energy of 2.11 eV), and the first at 4 (at worst by 0.12 eV, for Br–Zr at 2 Å, or 7.1% of its energy of -1.67 eV). At 24 test geometries of 12 pairs, a much finer grid, exact integrals on the same density, and dropping fewer nearly dependent functions each moved r²SCAN's repulsion by at most 0.004 eV, and at most 0.7%.", "lab_check": "This sort of pair hasn't been checked against measurements, which we have only for pairs of noble gases. Pairs of noble gases missed our check against 26 curves of 14 pairs, which were fitted to the scattering of fast beams between 1954 and 1974, and mostly come from one review (Leonas, Sov. Phys. Usp. 15, 266 (1973)). At the middles of those curves, from 0.4 to 78 eV, r²SCAN's closest approach is off by a mean 5.4% (the mark was 5%, the signed mean is +3.7% and the worst 13%), CCSD(T)'s by 5.4% and the ZBL formula's by 9.7%. In its changes between pairs, of a mean 0.61 Å, r²SCAN is off by 21% (the mark was a third), with the right sign in 219 of the 222 over 0.1 Å.", "doubts": ["Some of these results are doubtful; see the notes after them."], "free_atoms_in_r²SCAN": {"Ni": {"spin": 2, "highest_filled_level_eV": -4.99}, "Sr": {"spin": 0, "highest_filled_level_eV": -3.58}}, "energies_eV": [{"distance_Å": 0.25, "r²SCAN": 10801.6, "LDA": 10779.2, "PBE0": 10795.6, "ωB97M-V": 10801.6, "Hartree–Fock": 10808.1, "ZBL": 10972.8, "Kr–C": 10784.2, "Molière": 10810.1}, {"distance_Å": 0.3, "r²SCAN": 7065.8, "LDA": 7048.5, "PBE0": 7061.4, "ωB97M-V": 7066.6, "Hartree–Fock": 7072.5, "ZBL": 7102.5, "Kr–C": 7026.7, "Molière": 7299.8}, {"distance_Å": 0.35, "r²SCAN": 4686.8, "LDA": 4673.9, "PBE0": 4683.8, "ωB97M-V": 4688.0, "Hartree–Fock": 4691.0, "MP2": 4691.7, "CCSD(T)": 4690.9, "ZBL": 4799.6, "Kr–C": 4768.2, "Molière": 5158.2}, {"distance_Å": 0.4, "r²SCAN": 3257.0, "LDA": 3246.5, "PBE0": 3255.2, "ωB97M-V": 3258.5, "Hartree–Fock": 3262.1, "MP2": 3261.8, "CCSD(T)": 3261.1, "ZBL": 3354.3, "Kr–C": 3337.8, "Molière": 3763.1}, {"distance_Å": 0.45, "r²SCAN": 2337.8, "LDA": 2328.2, "PBE0": 2337.1, "ωB97M-V": 2339.8, "Hartree–Fock": 2347.0, "MP2": 2342.3, "CCSD(T)": 2342.8, "ZBL": 2408.5, "Kr–C": 2395.4, "Molière": 2809.0}, {"distance_Å": 0.5, "r²SCAN": 1703.2, "LDA": 1694.5, "PBE0": 1701.9, "ωB97M-V": 1704.6, "Hartree–Fock": 1709.4, "MP2": 1707.6, "CCSD(T)": 1707.2, "ZBL": 1768.0, "Kr–C": 1755.1, "Molière": 2132.7}, {"distance_Å": 0.6, "r²SCAN": 958.4, "LDA": 952.9, "PBE0": 957.8, "ωB97M-V": 959.9, "Hartree–Fock": 962.7, "MP2": 962.5, "CCSD(T)": 961.7, "ZBL": 1003.4, "Kr–C": 990.4, "Molière": 1274.1}, {"distance_Å": 0.7, "r²SCAN": 538.7, "LDA": 534.1, "PBE0": 538.5, "ωB97M-V": 540.0, "Hartree–Fock": 543.9, "MP2": 540.1, "CCSD(T)": 540.6, "ZBL": 600.1, "Kr–C": 588.7, "Molière": 786.6}, {"distance_Å": 0.8, "r²SCAN": 300.1, "LDA": 296.7, "PBE0": 300.1, "ωB97M-V": 301.3, "Hartree–Fock": 304.5, "MP2": 300.5, "CCSD(T)": 301.1, "ZBL": 373.0, "Kr–C": 363.9, "Molière": 496.5}, {"distance_Å": 0.9, "r²SCAN": 173.7, "LDA": 171.0, "PBE0": 173.9, "ωB97M-V": 174.9, "Hartree–Fock": 178.5, "MP2": 173.5, "CCSD(T)": 174.5, "ZBL": 239.0, "Kr–C": 231.6, "Molière": 318.7}, {"distance_Å": 1.0, "r²SCAN": 103.9, "LDA": 101.5, "PBE0": 104.3, "ωB97M-V": 105.1, "Hartree–Fock": 109.3, "MP2": 103.4, "CCSD(T)": 104.7, "ZBL": 156.9, "Kr–C": 150.7, "Molière": 207.1}, {"distance_Å": 1.1, "r²SCAN": 63.22, "LDA": 60.98, "PBE0": 63.68, "ωB97M-V": 64.45, "Hartree–Fock": 69.22, "MP2": 62.32, "CCSD(T)": 64.05, "ZBL": 105.3, "Kr–C": 99.77, "Molière": 136.0}, {"distance_Å": 1.2, "r²SCAN": 38.36, "LDA": 36.23, "PBE0": 38.92, "ωB97M-V": 39.65, "Hartree–Fock": 44.87, "MP2": 37.11, "CCSD(T)": 39.23, "ZBL": 71.92, "Kr–C": 66.93, "Molière": 90.01}, {"distance_Å": 1.3, "r²SCAN": 22.81, "LDA": 20.78, "PBE0": 23.46, "ωB97M-V": 24.17, "Hartree–Fock": 29.67, "MP2": 21.24, "CCSD(T)": 23.7, "ZBL": 49.97, "Kr–C": 45.36, "Molière": 60.01}, {"distance_Å": 1.4, "r²SCAN": 13.08, "LDA": 11.13, "PBE0": 13.81, "ωB97M-V": 14.5, "Hartree–Fock": 20.18, "MP2": 11.26, "CCSD(T)": 13.95, "ZBL": 35.27, "Kr–C": 31.0, "Molière": 40.24}, {"distance_Å": 1.5, "r²SCAN": 7.063, "LDA": 5.192, "PBE0": 7.857, "ωB97M-V": 8.525, "Hartree–Fock": 14.33, "MP2": 5.071, "CCSD(T)": 7.892, "ZBL": 25.24, "Kr–C": 21.33, "Molière": 27.13}, {"distance_Å": 1.6, "r²SCAN": 3.398, "LDA": 1.594, "PBE0": 4.237, "ωB97M-V": 4.886, "Hartree–Fock": 10.78, "MP2": 1.345, "CCSD(T)": 4.189, "ZBL": 18.3, "Kr–C": 14.76, "Molière": 18.37}, {"distance_Å": 1.8, "r²SCAN": -0.092, "LDA": -1.777, "PBE0": 0.799, "ωB97M-V": 1.406, "Hartree–Fock": 7.242, "MP2": -2.022, "CCSD(T)": 0.645, "ZBL": 9.964, "Kr–C": 7.157, "Molière": 8.517}, {"distance_Å": 2.0, "r²SCAN": -1.237, "LDA": -2.822, "PBE0": -0.338, "ωB97M-V": 0.216, "Hartree–Fock": 4.716, "MP2": -2.955, "CCSD(T)": -0.534, "ZBL": 5.641, "Kr–C": 3.52, "Molière": 3.998}], "closest_approach": {"about": "The turning point of a head-on collision with that energy in the centre-of-mass frame, by interpolating each method's energies.", "values": [{"energy_eV": 1, "distance_Å": {"r²SCAN": 1.711, "LDA": 1.624, "PBE0": 1.78, "ωB97M-V": 1.844, "MP2": 1.613, "CCSD(T)": 1.767, "ZBL": 2.677, "Kr–C": 2.362, "Molière": 2.373}, "formulas'_errors_in_%_of_r²SCAN's_distance": {"ZBL": 56.5, "Kr–C": 38.1, "Molière": 38.7}, "of_the_methods_but_Hartree–Fock": {"spread_in_%_of_r²SCAN's_distance": 13.5, "against_ZBL": "all stop the atoms closer together"}}, {"energy_eV": 3, "distance_Å": {"r²SCAN": 1.615, "LDA": 1.554, "PBE0": 1.65, "ωB97M-V": 1.684, "MP2": 1.548, "CCSD(T)": 1.646, "ZBL": 2.236, "Kr–C": 2.046, "Molière": 2.077}, "formulas'_errors_in_%_of_r²SCAN's_distance": {"ZBL": 38.5, "Kr–C": 26.7, "Molière": 28.6}, "of_the_methods_but_Hartree–Fock": {"spread_in_%_of_r²SCAN's_distance": 8.4, "against_ZBL": "all stop the atoms closer together"}}, {"energy_eV": 10, "distance_Å": {"r²SCAN": 1.445, "LDA": 1.416, "PBE0": 1.458, "ωB97M-V": 1.47, "Hartree–Fock": 1.633, "MP2": 1.417, "CCSD(T)": 1.459, "ZBL": 1.799, "Kr–C": 1.707, "Molière": 1.758}, "formulas'_errors_in_%_of_r²SCAN's_distance": {"ZBL": 24.5, "Kr–C": 18.1, "Molière": 21.6}, "of_the_methods_but_Hartree–Fock": {"spread_in_%_of_r²SCAN's_distance": 3.8, "against_ZBL": "all stop the atoms closer together"}}, {"energy_eV": 30, "distance_Å": {"r²SCAN": 1.248, "LDA": 1.235, "PBE0": 1.252, "ωB97M-V": 1.257, "Hartree–Fock": 1.297, "MP2": 1.239, "CCSD(T)": 1.254, "ZBL": 1.448, "Kr–C": 1.409, "Molière": 1.474}, "formulas'_errors_in_%_of_r²SCAN's_distance": {"ZBL": 16.0, "Kr–C": 12.9, "Molière": 18.1}, "of_the_methods_but_Hartree–Fock": {"spread_in_%_of_r²SCAN's_distance": 1.7, "against_ZBL": "all stop the atoms closer together"}}, {"energy_eV": 100, "distance_Å": {"r²SCAN": 1.008, "LDA": 1.003, "PBE0": 1.008, "ωB97M-V": 1.01, "Hartree–Fock": 1.019, "MP2": 1.007, "CCSD(T)": 1.009, "ZBL": 1.113, "Kr–C": 1.099, "Molière": 1.174}, "formulas'_errors_in_%_of_r²SCAN's_distance": {"ZBL": 10.5, "Kr–C": 9.1, "Molière": 16.5}, "of_the_methods_but_Hartree–Fock": {"spread_in_%_of_r²SCAN's_distance": 0.7, "against_ZBL": "all stop the atoms closer together"}}, {"energy_eV": 300, "distance_Å": {"r²SCAN": 0.8, "LDA": 0.798, "PBE0": 0.8, "ωB97M-V": 0.801, "Hartree–Fock": 0.803, "MP2": 0.8, "CCSD(T)": 0.801, "ZBL": 0.848, "Kr–C": 0.842, "Molière": 0.914}, "formulas'_errors_in_%_of_r²SCAN's_distance": {"ZBL": 6.0, "Kr–C": 5.2, "Molière": 14.2}, "of_the_methods_but_Hartree–Fock": {"spread_in_%_of_r²SCAN's_distance": 0.3, "against_ZBL": "all stop the atoms closer together"}}, {"energy_eV": 1000, "distance_Å": {"r²SCAN": 0.593, "LDA": 0.592, "PBE0": 0.592, "ωB97M-V": 0.593, "Hartree–Fock": 0.593, "MP2": 0.593, "CCSD(T)": 0.593, "ZBL": 0.601, "Kr–C": 0.598, "Molière": 0.65}, "formulas'_errors_in_%_of_r²SCAN's_distance": {"ZBL": 1.4, "Kr–C": 1.0, "Molière": 9.6}, "of_the_methods_but_Hartree–Fock": {"spread_in_%_of_r²SCAN's_distance": 0.3, "against_ZBL": "all stop the atoms closer together"}}, {"energy_eV": 3000, "distance_Å": {"r²SCAN": 0.412, "LDA": 0.4115, "PBE0": 0.412, "ωB97M-V": 0.4121, "Hartree–Fock": 0.4124, "MP2": 0.4123, "CCSD(T)": 0.4123, "ZBL": 0.4164, "Kr–C": 0.4157, "Molière": 0.4385}, "formulas'_errors_in_%_of_r²SCAN's_distance": {"ZBL": 1.1, "Kr–C": 0.9, "Molière": 6.4}, "of_the_methods_but_Hartree–Fock": {"spread_in_%_of_r²SCAN's_distance": 0.2, "against_ZBL": "all stop the atoms closer together"}}]}, "momentum_transfer_cross_section": {"about": "The classical scattering integral of 1 − cos θ over the impact area, at that energy in the centre-of-mass frame, by our own quadrature. A calculated curve counts only where it's positive, so the pair's attraction is left out. The nuclear stopping is the energy that the moving atom loses to one at rest, integrated over the impact area, and so is that area times half its loss in a head-on collision. It's for the elements' mean masses, and leaves out electronic stopping.", "values": [{"energy_eV": 100, "area_Å²": {"r²SCAN": 3.67, "LDA": 3.64, "PBE0": 3.68, "ωB97M-V": 3.69, "MP2": 3.67, "CCSD(T)": 3.69, "ZBL": 4.57, "Kr–C": 4.43, "Molière": 4.98}, "formulas'_errors_in_%_of_r²SCAN's_area": {"ZBL": 24.3, "Kr–C": 20.6, "Molière": 35.6}, "nuclear_stopping": {"Ni on Sr": {"energy_in_the_laboratory_eV": 167, "eV_Å²": {"r²SCAN": 295.0, "ZBL": 366.0}}, "Sr on Ni": {"energy_in_the_laboratory_eV": 249, "eV_Å²": {"r²SCAN": 440.0, "ZBL": 547.0}}}}, {"energy_eV": 300, "area_Å²": {"r²SCAN": 2.36, "LDA": 2.35, "PBE0": 2.36, "ωB97M-V": 2.36, "MP2": 2.36, "CCSD(T)": 2.36, "ZBL": 2.72, "Kr–C": 2.68, "Molière": 3.13}, "formulas'_errors_in_%_of_r²SCAN's_area": {"ZBL": 15.6, "Kr–C": 13.9, "Molière": 32.7}, "nuclear_stopping": {"Ni on Sr": {"energy_in_the_laboratory_eV": 501, "eV_Å²": {"r²SCAN": 567.0, "ZBL": 656.0}}, "Sr on Ni": {"energy_in_the_laboratory_eV": 748, "eV_Å²": {"r²SCAN": 847.0, "ZBL": 979.0}}}}, {"energy_eV": 1000, "area_Å²": {"r²SCAN": 1.35, "LDA": 1.35, "PBE0": 1.35, "ωB97M-V": 1.35, "MP2": 1.36, "CCSD(T)": 1.35, "ZBL": 1.42, "Kr–C": 1.41, "Molière": 1.67}, "formulas'_errors_in_%_of_r²SCAN's_area": {"ZBL": 5.3, "Kr–C": 4.3, "Molière": 23.8}, "nuclear_stopping": {"Ni on Sr": {"energy_in_the_laboratory_eV": 1670, "eV_Å²": {"r²SCAN": 1080.0, "ZBL": 1140.0}}, "Sr on Ni": {"energy_in_the_laboratory_eV": 2493, "eV_Å²": {"r²SCAN": 1620.0, "ZBL": 1700.0}}}}, {"energy_eV": 3000, "area_Å²": {"r²SCAN": 0.703, "LDA": 0.701, "PBE0": 0.703, "ωB97M-V": 0.703, "MP2": 0.704, "CCSD(T)": 0.704, "ZBL": 0.716, "Kr–C": 0.713, "Molière": 0.821}, "formulas'_errors_in_%_of_r²SCAN's_area": {"ZBL": 1.9, "Kr–C": 1.4, "Molière": 16.8}, "nuclear_stopping": {"Ni on Sr": {"energy_in_the_laboratory_eV": 5010, "eV_Å²": {"r²SCAN": 1690.0, "ZBL": 1720.0}}, "Sr on Ni": {"energy_in_the_laboratory_eV": 7479, "eV_Å²": {"r²SCAN": 2530.0, "ZBL": 2570.0}}}}]}, "electronic_states": {"about": "In r²SCAN. The screening is the energy as a share of the bare nuclei's repulsion. The spin is the excess of electrons with one spin over those with the other, or 2S. Where S² is well over S(S + 1), the determinant mixes several spin states, and its spin needn't be the true ground state's. Other methods' spins are given where their lowest configuration's differs. A dipole is positive if the second atom's end is. The next configuration's energy is over the lowest's, and is given only where one that was run lies within 1 eV. It has to differ in its numbers of σ, π, δ or φ electrons, or of doubly filled orbitals.", "values": [{"distance_Å": 0.25, "screening": 0.176, "electrons": "26 σ, 28 π, 12 δ", "spin": 0, "S²": 0.0, "highest_filled_level_eV": -3.69, "dipole_D": 7.61, "starts_tried": 10}, {"distance_Å": 0.3, "screening": 0.138, "electrons": "28 σ, 26 π, 12 δ", "spin": 2, "S²": 2.01, "highest_filled_level_eV": -4.37, "dipole_D": 4.7, "starts_tried": 12}, {"distance_Å": 0.35, "screening": 0.107, "electrons": "28 σ, 26 π, 12 δ", "spin": 2, "S²": 2.01, "highest_filled_level_eV": -5.1, "dipole_D": 4.57, "starts_tried": 15}, {"distance_Å": 0.4, "screening": 0.085, "electrons": "28 σ, 26 π, 12 δ", "spin": 2, "S²": 2.02, "highest_filled_level_eV": -5.32, "dipole_D": 3.86, "next_configuration_eV": 0.7, "starts_tried": 18}, {"distance_Å": 0.45, "screening": 0.0687, "electrons": "27 σ, 28 π, 11 δ", "spin": 2, "S²": 2.01, "highest_filled_level_eV": -3.76, "dipole_D": 2.34, "next_configuration_eV": 0.19, "starts_tried": 21}, {"distance_Å": 0.5, "screening": 0.0556, "electrons": "28 σ, 28 π, 10 δ", "spin": 2, "S²": 2.03, "highest_filled_level_eV": -3.86, "dipole_D": 1.68, "next_configuration_eV": 0.72, "starts_tried": 23}, {"distance_Å": 0.6, "screening": 0.0375, "electrons": "28 σ, 29 π, 9 δ", "spin": 2, "S²": 2.06, "highest_filled_level_eV": -2.9, "dipole_D": 2.24, "next_configuration_eV": 0.18, "starts_tried": 23}, {"distance_Å": 0.7, "screening": 0.0246, "electrons": "30 σ, 28 π, 8 δ", "spin": 0, "S²": 0.0, "highest_filled_level_eV": -3.32, "dipole_D": 1.12, "starts_tried": 17}, {"distance_Å": 0.8, "screening": 0.0157, "electrons": "30 σ, 28 π, 8 δ", "spin": 0, "S²": 0.0, "highest_filled_level_eV": -3.49, "dipole_D": 1.9, "starts_tried": 10}, {"distance_Å": 0.9, "screening": 0.0102, "electrons": "30 σ, 28 π, 8 δ", "spin": 0, "S²": 0.0, "highest_filled_level_eV": -3.55, "dipole_D": 3.01, "starts_tried": 8}, {"distance_Å": 1.0, "screening": 0.00678, "electrons": "30 σ, 28 π, 8 δ", "spin": 0, "S²": 0.0, "highest_filled_level_eV": -3.52, "dipole_D": 3.75, "starts_tried": 8}, {"distance_Å": 1.1, "screening": 0.00454, "electrons": "30 σ, 28 π, 8 δ", "spin": 0, "S²": 0.0, "highest_filled_level_eV": -3.46, "dipole_D": 4.19, "starts_tried": 8}, {"distance_Å": 1.2, "screening": 0.003, "electrons": "30 σ, 28 π, 8 δ", "spin": 0, "S²": 0.0, "highest_filled_level_eV": -3.41, "dipole_D": 4.4, "starts_tried": 8}, {"distance_Å": 1.3, "screening": 0.00194, "electrons": "30 σ, 28 π, 8 δ", "spin": 0, "S²": 0.0, "highest_filled_level_eV": -3.39, "dipole_D": 4.46, "next_configuration_eV": 0.99, "starts_tried": 8}, {"distance_Å": 1.4, "screening": 0.0012, "electrons": "30 σ, 28 π, 8 δ", "spin": 0, "S²": 0.0, "highest_filled_level_eV": -3.39, "dipole_D": 4.43, "next_configuration_eV": 0.99, "starts_tried": 8}, {"distance_Å": 1.5, "screening": 0.000691, "electrons": "30 σ, 28 π, 8 δ", "spin": 0, "S²": 0.0, "highest_filled_level_eV": -3.41, "dipole_D": 4.39, "next_configuration_eV": 0.97, "starts_tried": 8}, {"distance_Å": 1.6, "screening": 0.000355, "electrons": "30 σ, 28 π, 8 δ", "spin": 0, "S²": 0.0, "highest_filled_level_eV": -3.45, "dipole_D": 4.37, "next_configuration_eV": 0.98, "starts_tried": 8}, {"distance_Å": 1.8, "screening": -1.08e-05, "electrons": "30 σ, 28 π, 8 δ", "spin": 0, "S²": 0.0, "highest_filled_level_eV": -3.56, "dipole_D": 4.45, "spin_in_other_methods": {"Hartree–Fock": 2}, "starts_tried": 14}, {"distance_Å": 2.0, "screening": -0.000161, "electrons": "30 σ, 28 π, 8 δ", "spin": 0, "S²": 0.0, "highest_filled_level_eV": -3.53, "dipole_D": 4.66, "spin_in_other_methods": {"Hartree–Fock": 2}, "starts_tried": 14}]}, "convergence_with_the_basis": [{"distance_Å": 0.4, "r²SCAN_eV": {"double_zeta": 3300.1, "triple_zeta": 3257.0, "quadruple_zeta": 3254.7}, "triple_over_quadruple_in_%": 0.1}, {"distance_Å": 0.8, "r²SCAN_eV": {"double_zeta": 302.5, "triple_zeta": 300.1, "quadruple_zeta": 299.7}, "triple_over_quadruple_in_%": 0.1}, {"distance_Å": 1.3, "r²SCAN_eV": {"double_zeta": 23.22, "triple_zeta": 22.81, "quadruple_zeta": 22.69}, "triple_over_quadruple_in_%": 0.5}, {"distance_Å": 1.6, "r²SCAN_eV": {"double_zeta": 3.53, "triple_zeta": 3.398, "quadruple_zeta": 3.357}, "triple_over_quadruple_in_%": 1.2}], "against_VASP": {"about": "How close VASP's PAW files can come. These are other runs than those above: r²SCAN without spin and with Fermi smearing of 0.3 eV, for the pair and its atoms, so that both codes treat spin and occupations alike. The values are free energies. VASP had its PBE-made files, a cubic box of 11 Å and the stated cutoff. Its error is against PySCF with all electrons, and includes those of its frozen cores, its overlapping spheres, its cutoff and its box, and that of PySCF's basis. The box's reached 3.5% in tests with Cs, at 3 eV. VASP's error is given as a percentage only where the all-electron repulsion is over 3 eV. A null is a run that didn't converge or finish, as VASP's may not where its spheres overlap far.", "values": [{"distance_Å": 0.9, "all_electrons_eV": 173.4, "VASP_eV": {"Ni and Sr_sv at 400 eV": 171.8, "Ni_pv and Sr_sv at 400 eV": 254.0, "Ni_sv_GW and Sr_sv_GW at 900 eV": 248.9}, "error_in_%": {"Ni and Sr_sv at 400 eV": -0.9, "Ni_pv and Sr_sv at 400 eV": 46.5, "Ni_sv_GW and Sr_sv_GW at 900 eV": 43.5}}, {"distance_Å": 1.0, "all_electrons_eV": 103.6, "VASP_eV": {"Ni and Sr_sv at 400 eV": 108.8, "Ni_pv and Sr_sv at 400 eV": 166.1, "Ni_sv_GW and Sr_sv_GW at 900 eV": 150.7}, "error_in_%": {"Ni and Sr_sv at 400 eV": 4.9, "Ni_pv and Sr_sv at 400 eV": 60.3, "Ni_sv_GW and Sr_sv_GW at 900 eV": 45.4}}, {"distance_Å": 1.1, "all_electrons_eV": 62.92, "VASP_eV": {"Ni and Sr_sv at 400 eV": 71.6, "Ni_pv and Sr_sv at 400 eV": 106.2, "Ni_sv_GW and Sr_sv_GW at 900 eV": 88.05}, "error_in_%": {"Ni and Sr_sv at 400 eV": 13.8, "Ni_pv and Sr_sv at 400 eV": 68.7, "Ni_sv_GW and Sr_sv_GW at 900 eV": 39.9}}, {"distance_Å": 1.2, "all_electrons_eV": 38.04, "VASP_eV": {"Ni and Sr_sv at 400 eV": 46.95, "Ni_pv and Sr_sv at 400 eV": 64.04, "Ni_sv_GW and Sr_sv_GW at 900 eV": 49.58}, "error_in_%": {"Ni and Sr_sv at 400 eV": 23.4, "Ni_pv and Sr_sv at 400 eV": 68.3, "Ni_sv_GW and Sr_sv_GW at 900 eV": 30.3}}, {"distance_Å": 1.3, "all_electrons_eV": 22.49, "VASP_eV": {"Ni and Sr_sv at 400 eV": 29.35, "Ni_pv and Sr_sv at 400 eV": 36.42, "Ni_sv_GW and Sr_sv_GW at 900 eV": 26.95}, "error_in_%": {"Ni and Sr_sv at 400 eV": 30.5, "Ni_pv and Sr_sv at 400 eV": 62.0, "Ni_sv_GW and Sr_sv_GW at 900 eV": 19.9}}, {"distance_Å": 1.4, "all_electrons_eV": 12.76, "VASP_eV": {"Ni and Sr_sv at 400 eV": 17.31, "Ni_pv and Sr_sv at 400 eV": 19.68, "Ni_sv_GW and Sr_sv_GW at 900 eV": 14.15}, "error_in_%": {"Ni and Sr_sv at 400 eV": 35.7, "Ni_pv and Sr_sv at 400 eV": 54.3, "Ni_sv_GW and Sr_sv_GW at 900 eV": 10.9}}, {"distance_Å": 1.5, "all_electrons_eV": 6.74, "VASP_eV": {"Ni and Sr_sv at 400 eV": 9.527, "Ni_pv and Sr_sv at 400 eV": 10.08, "Ni_sv_GW and Sr_sv_GW at 900 eV": 7.053}, "error_in_%": {"Ni and Sr_sv at 400 eV": 41.3, "Ni_pv and Sr_sv at 400 eV": 49.5, "Ni_sv_GW and Sr_sv_GW at 900 eV": 4.6}}, {"distance_Å": 1.6, "all_electrons_eV": 3.081, "VASP_eV": {"Ni and Sr_sv at 400 eV": 4.715, "Ni_pv and Sr_sv at 400 eV": 4.74, "Ni_sv_GW and Sr_sv_GW at 900 eV": 3.115}, "error_in_%": {"Ni and Sr_sv at 400 eV": 53.1, "Ni_pv and Sr_sv at 400 eV": 53.9, "Ni_sv_GW and Sr_sv_GW at 900 eV": 1.1}}, {"distance_Å": 1.8, "all_electrons_eV": -0.397, "VASP_eV": {"Ni and Sr_sv at 400 eV": 0.173, "Ni_pv and Sr_sv at 400 eV": 0.113, "Ni_sv_GW and Sr_sv_GW at 900 eV": -0.386}}, {"distance_Å": 2.0, "all_electrons_eV": -1.571, "VASP_eV": {"Ni and Sr_sv at 400 eV": -1.354, "Ni_pv and Sr_sv at 400 eV": -1.389, "Ni_sv_GW and Sr_sv_GW at 900 eV": -1.552}}, {"distance_Å": 2.2, "all_electrons_eV": -1.952, "VASP_eV": {"Ni and Sr_sv at 400 eV": -1.869, "Ni_pv and Sr_sv at 400 eV": -1.888, "Ni_sv_GW and Sr_sv_GW at 900 eV": -1.941}}]}, "notes_on_the_results": {"doubts": ["The free Ni atom was run several times, for different pairs, and ended in determinants within 0.001 eV of each other, which differ in how its open shell is filled. Their highest filled levels run from -5.02 to -4.99 eV, so that level is unsure by 0.6%.", "At 1.3, 1.4, 1.5, 1.6, 1.8, 2 Å MP2 is over 1.5 eV and over 10% from CCSD(T), so its second order isn't enough there."]}, "run_times": ["a free atom's levels in PySCF, in r²SCAN and then Hartree–Fock, to choose its frozen core, 2 runs (1 atoms): 3 to 14 s each on 16 vCPUs (AMD EPYC).", "all-electron runs of a free atom in PySCF: a search of its configurations in r²SCAN, and then LDA, PBE0, ωB97M-V, Hartree–Fock, MP2 and CCSD(T), 2 runs (1 atoms): 34 to 200 s each on 16 vCPUs (AMD EPYC).", "all-electron runs of the pair at each distance in PySCF: a search of its configurations in r²SCAN, and then LDA, PBE0, ωB97M-V, Hartree–Fock, MP2 and CCSD(T) (2 atoms): 4,972 s on 32 vCPUs (Intel Xeon).", "a search of the pair's configurations, in all-electron Hartree–Fock in PySCF (2 atoms): 2,139 s on 16 vCPUs (AMD EPYC).", "all-electron runs of a free atom in PySCF, from each high-spin filling of its s and d orbitals: r²SCAN, LDA, PBE0, ωB97M-V, Hartree–Fock, MP2 and CCSD(T) (1 atoms): 191 s on 16 vCPUs (AMD EPYC).", "all-electron r²SCAN single points without spin in PySCF, of the pair and its atoms (2 atoms): 194 s on 16 vCPUs (AMD EPYC)."]}